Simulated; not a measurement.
{"material": "Fm-3m Pd(100) on Pm-3m NiAl(110)", "family": "joints between two conductors", "design": {"substrate": "NiAl", "film": "Pd", "fit": 1}, "method": "One abrupt interface between two stoichiometric slabs in vacuum, at 0 K, with the film strained to the substrate. Indices are on the axes of each space group's standard setting. Each crystal was relaxed beforehand in r²SCAN+rVV10 in VASP. The learned potential PET-MAD ranked its faces and endings, and with D3 chose the arrangement, and but for magnetic metals and some other magnets set the film's thinning and inner displacements and each slab's far face, which DFT holds as they are. r²SCAN+rVV10 in our DFT code (PAW, 480 eV, dipole correction) relaxed up to 6 Å on each side of the interface, and the same atoms of each slab alone, for up to three pairs of endings. The values are those of the pair with the highest work of separation less the cost of its two cuts, which is the potential's less what the bare slabs gain in DFT.", "check_against_measurements": {"summary": "The works were compared with published values for 30 pairs. The 6 pairs of solid elements, whose values rest on estimated surface energies, were 0.27 J/m² off (root mean square), but the 24 of a metal on a carbide, nitride or boride, mostly measured as liquid drops and then raised by 28% (the median by which the solid metals' calculated surface energies exceed their liquids' measured surface tensions), were 1.3 J/m² too high on average, and their differences hardly beat predicting none (1.15 against 1.26 J/m²). The work functions of 41 faces, nearly all of elements, were 0.31 eV off, and 0.11 eV too low on average. Works between other compounds, and the distance, are unchecked. About a fifth of the library was added after this comparison: most of its magnets, ordered alloys and semimetals, every crystal of over 24 atoms, and those with Pr, Nd or a noble gas.", "properties": {"work of separation": {"bar": "missed, with an error in a change of 1.18 J/m², against a bar of 0.45 and 1.44 for predicting no change", "least_change_taken_as_resolved": "1.45 J/m²"}, "contact potential": {"bar": "missed, with an error in a change of 0.41 eV, against a bar of 0.30 and 0.82 for predicting no change", "least_change_taken_as_resolved": "0.45 eV"}}}, "warnings": ["Nothing tests how far the two crystals would react in time, or whether this interface could be grown. Other faces, endings or oxygen contents can give very different values."], "caution": "Some of these results are doubtful; see the notes after them.", "substrate": {"formula": "NiAl", "space_group": "Pm-3m", "lattice_lengths_A": [2.857, 2.857, 2.857], "face": "(110)", "cells_in_the_ending": 1, "outer_planes_before_relaxing": "NiAl, NiAl at 2.0 Å", "on_the_relaxed_bare_face": "each element's outermost atom lies at a depth of 0.0 Å for Al and 0.2 Å for Ni", "bare_work_function_eV": 4.88}, "film": {"formula": "Pd", "space_group": "Fm-3m", "lattice_lengths_A": [3.897, 3.897, 3.897], "face": "(100)", "cells_in_the_ending": 1, "outer_planes_before_relaxing": "Pd, Pd at 1.9 Å", "note": "The lattice lengths are the unstrained crystal's, and the bare levels the strained film's.", "bare_work_function_eV": 5.15}, "fit": "6 cells of Pd(100) on 4 of NiAl(110), with [011] along [001], in 46.2 Å² and 84 atoms; the film is strained by +3.7% and −2.2% in the plane and −1.0% along its normal", "values": {"work_of_separation_J_per_m2": 4.17, "shortest_distance_across_A": 2.52, "contact_potential_eV": 0.27}, "standard_errors": {}, "definitions": {"work_of_separation_J_per_m2": "The energy to part the interface into two relaxed slabs, with the film still strained.", "shortest_distance_across_A": "The shortest distance between an atom of the substrate and one of the film.", "contact_potential_eV": "The film's work function less the substrate's, on the bare faces that join."}, "search": ["the learned potential PET-MAD, with D3's dispersion, relaxed 32 placings, and has a work of separation of 4.34 J/m² for this one", "NiAl ends, before relaxing and in one cell of its face, in NiAl, NiAl at 2.0 Å"], "other_endings": [], "bonding": "shortest distance across 2.52 Å (Pd–Al, the film's atom first); contacts within 1.17 times their covalent radii and 0.7 Å of both atoms' shortest: Pd–Al 26.0 per nm² at 2.52–2.66 Å, Pd–Ni 17.3 per nm² at 2.56–2.64 Å", "structure": {"cell_A": [[5.714, 0.0, 0.0], [0.0, 8.082, 0.0], [0.0, 0.0, 35.84]], "symbols": "Ni Al Ni Al Ni Al Ni Al Ni Al Ni Al Ni Al Ni Al Ni Al Ni Al Ni Al Ni Al Ni Al Ni Al Ni Al Ni Al Ni Al Ni Al Ni Al Ni Al Ni Al Ni Al Ni Al Ni Al Pd Pd Pd Pd Pd Pd Pd Pd Pd Pd Pd Pd Pd Pd Pd Pd Pd Pd Pd Pd Pd Pd Pd Pd Pd Pd Pd Pd Pd Pd Pd Pd Pd Pd Pd Pd", "substrate_atoms": 48, "positions_from_the_learned_potential_A": [[0.0, 2.02, 7.12], [1.43, 0.0, 6.98], [5.71, 8.08, 9.1], [1.43, 2.02, 9.04], [0.0, 2.02, 11.07], [1.43, 8.08, 11.08], [5.71, 0.0, 13.05], [1.43, 2.03, 13.09], [0.0, 2.05, 15.14], [1.43, 0.01, 15.01], [0.01, 0.01, 16.86], [1.43, 2.0, 17.25], [0.0, 6.06, 7.12], [1.43, 4.04, 6.98], [5.71, 4.04, 9.1], [1.43, 6.06, 9.04], [0.0, 6.06, 11.07], [1.43, 4.04, 11.08], [0.0, 4.04, 13.1], [1.43, 6.06, 13.09], [0.0, 6.05, 15.14], [1.43, 4.05, 15.12], [5.71, 4.05, 17.03], [1.43, 6.11, 17.25], [2.86, 2.02, 7.12], [4.29, 0.0, 6.98], [2.86, 8.08, 9.1], [4.28, 2.02, 9.04], [2.86, 2.02, 11.07], [4.29, 8.08, 11.08], [2.86, 0.0, 13.05], [4.29, 2.03, 13.09], [2.86, 2.05, 15.14], [4.29, 0.01, 15.02], [2.85, 0.01, 16.86], [4.29, 1.99, 17.25], [2.86, 6.06, 7.12], [4.29, 4.04, 6.98], [2.86, 4.04, 9.1], [4.28, 6.06, 9.04], [2.86, 6.06, 11.07], [4.29, 4.04, 11.08], [2.86, 4.05, 13.1], [4.29, 6.06, 13.09], [2.86, 6.05, 15.14], [4.29, 4.05, 15.11], [2.86, 4.05, 17.04], [4.29, 6.12, 17.24], [4.29, 1.36, 28.86], [2.86, 2.71, 26.96], [4.29, 1.36, 25.05], [2.86, 2.73, 23.13], [4.29, 1.36, 21.25], [2.86, 2.61, 19.21], [4.29, 6.75, 28.86], [2.86, 0.01, 26.96], [4.29, 6.75, 25.05], [2.87, 0.02, 23.15], [4.3, 6.75, 21.26], [4.28, 0.01, 18.97], [4.29, 4.05, 28.86], [2.86, 5.4, 26.96], [4.29, 4.06, 25.05], [2.87, 5.39, 23.13], [4.29, 4.06, 21.15], [2.86, 5.5, 19.21], [1.44, 1.36, 28.86], [0.01, 2.71, 26.96], [1.44, 1.36, 25.05], [0.01, 2.72, 23.13], [1.43, 1.36, 21.26], [5.71, 2.61, 19.21], [1.44, 6.75, 28.86], [0.01, 0.01, 26.96], [1.44, 6.75, 25.05], [0.01, 0.01, 23.15], [1.44, 6.75, 21.26], [1.42, 0.02, 18.98], [1.44, 4.05, 28.86], [0.01, 5.4, 26.96], [1.44, 4.06, 25.05], [0.01, 5.39, 23.13], [1.43, 4.06, 21.15], [0.01, 5.51, 19.21]], "relaxed_positions_A": [[0.0, 2.02, 7.12], [1.43, 0.0, 6.98], [5.71, 8.08, 9.1], [1.43, 2.02, 9.04], [0.0, 2.02, 11.07], [1.43, 8.08, 11.08], [5.71, 0.0, 13.07], [1.43, 2.03, 13.11], [-0.0, 2.04, 15.17], [1.43, 0.0, 15.04], [0.0, 0.01, 16.91], [1.43, 2.0, 17.29], [0.0, 6.06, 7.12], [1.43, 4.04, 6.98], [5.71, 4.04, 9.1], [1.43, 6.06, 9.04], [0.0, 6.06, 11.07], [1.43, 4.04, 11.08], [0.0, 4.04, 13.13], [1.43, 6.05, 13.11], [-0.0, 6.05, 15.17], [1.43, 4.05, 15.15], [5.71, 4.05, 17.08], [1.43, 6.09, 17.29], [2.86, 2.02, 7.12], [4.29, 0.0, 6.98], [2.86, 8.08, 9.1], [4.28, 2.02, 9.04], [2.86, 2.02, 11.07], [4.29, 8.08, 11.08], [2.86, 0.0, 13.07], [4.29, 2.03, 13.11], [2.86, 2.04, 15.17], [4.29, 0.0, 15.05], [2.85, 0.01, 16.91], [4.29, 2.0, 17.29], [2.86, 6.06, 7.12], [4.29, 4.04, 6.98], [2.86, 4.04, 9.1], [4.28, 6.06, 9.04], [2.86, 6.06, 11.07], [4.29, 4.04, 11.08], [2.86, 4.04, 13.13], [4.29, 6.05, 13.11], [2.86, 6.05, 15.17], [4.29, 4.05, 15.15], [2.86, 4.05, 17.08], [4.29, 6.1, 17.29], [4.29, 1.36, 28.95], [2.86, 2.7, 27.05], [4.29, 1.36, 25.14], [2.86, 2.72, 23.23], [4.29, 1.36, 21.34], [2.86, 2.59, 19.27], [4.29, 6.74, 28.95], [2.86, 0.01, 27.05], [4.29, 6.74, 25.14], [2.86, 0.01, 23.25], [4.29, 6.74, 21.34], [4.28, 0.01, 19.03], [4.29, 4.05, 28.95], [2.86, 5.4, 27.05], [4.29, 4.05, 25.14], [2.86, 5.38, 23.23], [4.29, 4.05, 21.23], [2.86, 5.5, 19.27], [1.44, 1.36, 28.95], [0.01, 2.7, 27.05], [1.43, 1.36, 25.14], [0.0, 2.72, 23.23], [1.43, 1.36, 21.34], [5.72, 2.59, 19.27], [1.44, 6.74, 28.95], [0.01, 0.01, 27.05], [1.43, 6.74, 25.14], [0.01, 0.01, 23.25], [1.44, 6.74, 21.34], [1.42, 0.01, 19.04], [1.44, 4.05, 28.95], [0.01, 5.4, 27.05], [1.43, 4.05, 25.14], [0.01, 5.38, 23.23], [1.43, 4.05, 21.23], [0.0, 5.5, 19.27]], "largest_force_eV_per_A": 0.008}, "notes_on_the_results": {"warnings": ["The joined cell has rearranged, moving an atom of Pd in Pd by 1.5 Å, and another search could end elsewhere."]}, "run_times": ["structure search with the learned potential PET-MAD and D3 (84 atoms): 109 s on 16 vCPUs (Intel Xeon).", "r²SCAN+rVV10 relaxation of a slab in our DFT code, 3 runs (36 to 84 atoms): 17 to 311 s each on 16 vCPUs (AMD EPYC, Intel Xeon).", "r²SCAN+rVV10 single point of a slab in our DFT code, 3 runs (36 to 84 atoms): 20 to 187 s each on 16 vCPUs (AMD EPYC)."]}